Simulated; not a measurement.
{"formula": "C8HKN4O2", "space_group": "P2_1/c", "property": "spin–orbit splittings at the band edges", "method": {"name": "r²SCAN with spin–orbit coupling", "program": "dft", "known_error": "In our tests on 11 semiconductors with no atom heavier than tellurium, r²SCAN's split-off energies were typically 5% under the measured ones (in Carrier and Wei, arXiv:cond-mat/0403409), while its gaps are usually too narrow, and its spin splittings have had only one test against measurement (Sakano et al., arXiv:1205.3005)."}, "notes": ["The bands, and so the gap, were made self-consistent with spin–orbit coupling, with no atom moved.", "The crystal has an inversion, which with time reversal keeps every level twofold, so no band's spins are split.", "Coordinates of k are in the reciprocal axes of the conventional cell.", "The remaining notes are on the crystal's structure and ground state.", "The gap in r²SCAN+rVV10 is typically 20 to 30% too narrow, by our tests."], "caution": "The crystal's structure or ground state is in some doubt; see the notes after the results.", "structure": {"cell": {"a": 4.007, "b": 9.325, "c": 21.455, "beta": 95.96}, "sites": [["K", "4e", 0.1538, 0.1121, 0.402], ["C", "4e", 0.1757, 0.1231, 0.2211], ["C", "4e", 0.2693, 0.5164, 0.4387], ["C", "4e", 0.3196, 0.1987, 0.6552], ["C", "4e", 0.3322, 0.7319, 0.9609], ["C", "4e", 0.3457, 0.0558, 0.172], ["C", "4e", 0.3757, 0.5926, 0.6676], ["C", "4e", 0.3914, 0.6512, 0.4219], ["C", "4e", 0.4388, 0.1609, 0.1311], ["O", "4e", 0.0584, 0.0664, 0.2652], ["O", "4e", 0.3568, 0.0808, 0.6326], ["N", "4e", 0.1625, 0.2294, 0.7072], ["N", "4e", 0.1699, 0.0967, 0.9494], ["N", "4e", 0.2727, 0.6422, 0.9956], ["N", "4e", 0.3928, 0.7165, 0.6639], ["H", "4e", 0.0655, 0.1512, 0.7331]], "relaxed_in": "r²SCAN+rVV10", "starting_structure": "a measured one from the Crystallography Open Database"}, "values": {"r²SCAN_gap_without_the_coupling_eV": 1.58, "r²SCAN_gap_with_the_coupling_eV": 1.58, "valence_top_at": "zone-boundary point k = (0.5, 0, 0)", "conduction_bottom_at": "Γ", "valence_spin_splitting_meV": 0, "valence_spin_splitting_coefficient_α_eV_Å": 0, "conduction_spin_splitting_meV": 0, "conduction_spin_splitting_coefficient_α_eV_Å": 0}, "ground_state": {"method": "r²SCAN+rVV10", "program": "dft", "energy_above_hull_meV_per_atom": 300, "magnetic_order": "none"}, "notes_on_the_results": {"notes": ["Without the coupling, neither edge is a threefold level that lies clear of the other bands, so no split-off energy is given.", "The remaining notes are on the crystal's structure and ground state.", "Its volume ends 5% smaller than in the measured structure from which it began."]}, "run_times": {"this_property": ["r²SCAN single point, 2 runs (64 atoms): 9 s (12 k-points) and 28 s (48 k-points) on 16 vCPUs (AMD EPYC).", "r²SCAN single point with band energies, 3 runs (64 atoms, 12 k-points): from 14 s (bands at 10 k-points) to 25 s (bands at 50 k-points) on 16 vCPUs (AMD EPYC), summing to 57 s.", "r²SCAN+SOC single point with band energies (64 atoms, 12 k-points, with a search for the band edges over many further k-points): 36 s on 16 vCPUs (AMD EPYC).", "Together these used 35 vCPU-minutes."]}}